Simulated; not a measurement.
{"step": "CN* → C* + N*", "face": "C49-TiSi₂(021)", "about": "Part of a network of reactions for the thermal atomic layer deposition of TiSi2 on itself. The slab was cut from the crystal at rev-vdW-DF2's lattice (a = 3.537, b = 13.585, c = 3.572 Å), and is 8.6 Å thick, with its lowest 56% of atoms held and Si outermost. In rev-vdW-DF2 it had the lowest surface energy, by only 0.1%, of 34 endings of 9 low-index faces that aren't polar, each in its smallest cell, at chemical potentials midway between those of the film's equilibria with its two neighbouring solids. In rev-vdW-DF2's tests of this slab with Cl, CO and an adatom, a finer k-mesh than the energies' moved an energy of adsorption by up to 0.010 eV (0.7%), a wider cell (where the site was the same) by 0.01 eV (0.8%), and more held layers by 0.04 eV (3.3%), where the percentages are of those energies' mean size. By rev-vdW-DF2's static energies this ending would take up more Si even at the film's Si-poor limit, so a lone fragment here binds to a face that would probably be partly covered. The solid TiSi2 of a cycle's reactions is the usual form, against which this one's static energy is -0.015 eV an atom in rev-vdW-DF2. The film is taken to be this form of the crystal, though it may grow in another, or be amorphous.", "method": "Plane-wave PAW DFT in our DFT code. rev-vdW-DF2 made the structures and vibrations, from starts that learned potentials proposed, and r²SCAN+rVV10, optB88-vdW and RPBE are single points on those structures. optB88-vdW is close kin to rev-vdW-DF2, so their agreement shows little, and RPBE has no dispersion, so it binds large fragments too weakly. A star marks what is adsorbed. Each fragment is alone in its cell on a clean face, where a film that grows is crowded and rough. Energies are electronic, with no zero-point energy unless they say so. The slab is Ti30Si60, with its lowest 50 atoms held, in a cell of 1.36 nm² by 22.5 Å, with a dipole correction. Its k-mesh is 2×2 shifted for structures and 3×3 for energies, which are extrapolated from a Gaussian smearing of 0.2 eV. Each energy had a search for lower electronic states. rev-vdW-DF2's also tested for a magnet, and the other methods have spin only where it found one. Wavenumbers are with the slab held still, so by the reduced mass the stretch of a bond to one of its atoms is too low, by up to about half where that atom is much the lighter. Reactants and products are each at their lowest found, and apart, from runs that aren't among those timed here. Atoms count as bonded within 1.22 times the sum of their covalent radii plus 0.1 Å, and hollows of different stacking aren't told apart.", "search": "The learned potential PET-MAD began 18 scans and 40 guesses with the bonds half made, and refined the lowest, which it also tried at 24 other places. Another learned potential climbed from 32 copies of the lowest tops. DFT tried 2 of the lowest paths, and a lower one may exist. Moves between sites and conformers are taken to be faster than the step. One calculator jumped between all these structures, which is the likely cause of any warning on its trajectory's energy.", "known_errors": ["Against 15 barriers of small molecules on Ru, Rh, Ir and NiAl, derived from measurements (three are those of functionals that match molecular beams, one of them RPBE), the mean absolute error was 0.41 eV (46% of the mean size) in rev-vdW-DF2, 0.50 (55%) in r²SCAN+rVV10, 0.35 (39%) in optB88-vdW and 0.16 (18%) in RPBE. On average rev-vdW-DF2 put the 7 from the gas 0.56 eV (77%) too low, the 5 splittings on the surface 0.29 eV (31%) too low and the 3 recombinations 0.28 eV (22%) too high. In rev-vdW-DF2, 29 differences between them of over 0.2 eV (0.87 on average) were 58% off, and 86% had the right sign. So rev-vdW-DF2 missed our pass mark (0.2 eV and 25%, with differences under 50% off and 85% right in sign). RPBE met it. Trends between faces are barely tested. No measured case had a halogen, a precursor or a large ligand, or was on Mo or a silicide.", "A random 162 steps were searched again on PET-MAD alone, about three times as hard and from another seed. In rev-vdW-DF2 its top was over 0.1 eV lower (about 14% of a typical barrier) in 24, and that much higher in 11. Only 10 of the lower ones were converged saddles that lead to the products, and those were at most 0.5 eV lower.", "As a test of the program alone, VASP made r²SCAN+rVV10 single points on the same structures for 1099 steps of smaller fragments without spin. Its barriers differed from our DFT code's by a mean 0.004 eV (0.6% of their mean size), and by at most 0.03."], "outcome": "The top is a saddle that was converged on DFT's forces, with a negative curvature along its mode. DFT relaxations from its two sides gave the structures before and after it. Those could stop at 0.05 eV/Å, so either may be a shelf and no true minimum.", "top_above_the_reactants_eV": {"rev-vdW-DF2": 0.69, "r²SCAN+rVV10": 0.68, "optB88-vdW": 0.62, "RPBE": 0.71, "range": "0.09 eV, 13% of their mean size (0.07 eV without RPBE)"}, "reaction_energy_eV": {"rev-vdW-DF2": -1.27, "r²SCAN+rVV10": -1.43, "optB88-vdW": -1.41, "RPBE": -1.13, "range": "0.30 eV, 23% of their mean size (0.16 eV without RPBE)", "signs": "agree"}, "rates": {"about": "By transition-state theory, at kT/h over the highest in free energy of the top and the two sides, with no tunnelling, diffusion or count of equivalent paths. Where two fragments meet, a constant is per site, and is to be multiplied by both coverages. The adsorbate's atoms vibrate harmonically on a rigid slab, with imaginary modes and those under 50 cm⁻¹ raised to that, which understates the entropy of what is loosely bound.", "°C": [200, 300, 400], "forward": {"rev-vdW-DF2_zero_point_change_to_the_top_eV": -0.06, "rev-vdW-DF2_prefactor_over_the_top_at_300_°C_per_s": "1.2e+13", "log10_rate_constant_per_s": {"rev-vdW-DF2": [6.3, 7.5, 8.4], "r²SCAN+rVV10": [6.3, 7.5, 8.4], "optB88-vdW": [6.9, 8.1, 8.9], "RPBE": [6.1, 7.3, 8.2], "range": [0.8, 0.8, 0.7], "range_without_RPBE": [0.6, 0.6, 0.5]}}, "backward": {"rev-vdW-DF2_zero_point_change_to_the_top_eV": -0.02, "rev-vdW-DF2_prefactor_over_the_top_at_300_°C_per_s": "4.9e+12", "log10_rate_constant_per_s": {"rev-vdW-DF2": [-8.0, -4.3, -1.8], "r²SCAN+rVV10": [-9.6, -5.7, -3.0], "optB88-vdW": [-8.8, -5.0, -2.3], "RPBE": [-6.6, -3.2, -0.9], "range": [3.0, 2.5, 2.1], "range_without_RPBE": [1.6, 1.4, 1.2]}}}, "in_rev-vdW-DF2": {"apart": {"CN*": "C to 2 Si and 1 Ti; N to 2 Si and 1 Ti", "C*": "C to 2 Si and 2 Ti", "N*": "N to 2 Si and 2 Ti"}, "along_the_path": {"before": {"eV_against_the_top_on_the_structures_mesh": -0.71, "parting_C1–N2_Å": 1.4, "bonded": "C to 2 Si and 1 Ti; N to 2 Si and 1 Ti"}, "top": {"eV_against_the_top_on_the_structures_mesh": 0.0, "parting_C1–N2_Å": 1.97, "bonded": "C to 2 Si and 1 Ti; N to 2 Si and 1 Ti"}, "after": {"eV_against_the_top_on_the_structures_mesh": -1.95, "parting_C1–N2_Å": 3.51, "bonded": "C to 2 Si and 2 Ti; N to 2 Si and 2 Ti"}}, "at_the_top": {"bonds_to_the_slab_Å": {"C1–Si(s)": [1.83, 1.85], "C1–Ti(s)": [2.15], "N2–Si(s)": [1.81, 1.83], "N2–Ti(s)": [2.12]}, "bader_charge_e": -3.41, "bader_charges_e": {"C1": -1.71, "N2": -1.7}, "work_function_eV": {"clean": 4.95, "with_it": 4.98}, "d_band_centre_of_the_bonded_atoms_when_clean_eV": 1.01, "largest_move_of_a_slab_atom_Å": 0.31, "wavenumbers_cm-1": "494i 334 426 430 634 797", "structure_Å": "C1 0.00 0.00 0.37; N2 1.49 -1.28 0.42; Ti(s) 0.63 -0.89 -1.48; Si(s) 0.55 1.66 -0.17; Si(s) -1.56 -0.98 0.14; Si(s) 3.10 -0.76 -0.22; Si(s) 0.91 -2.99 0.13"}}, "run_times": ["a search for a fragment's poses with the learned potential PET-MAD (92 atoms): 149 s on 16 vCPUs (Intel Xeon).", "a search for a step's saddles with the learned potential PET-MAD (92 atoms): 661 s on 16 vCPUs (AMD EPYC).", "rev-vdW-DF2 search for a saddle and its ends in our DFT code, with the learned potential PET-MAD choosing the steps (92 atoms): 1,168 s on 16 vCPUs (Intel Xeon).", "rev-vdW-DF2 relaxation of a slab in our DFT code (90 atoms): 52 s on 16 vCPUs (Intel Xeon).", "rev-vdW-DF2 single point on a slab in our DFT code, with a search for lower electronic states, 3 runs (90 to 92 atoms): 19 to 635 s each on 16 vCPUs (AMD EPYC, Intel Xeon).", "r²SCAN+rVV10 single point on a slab in our DFT code, with a search for lower electronic states, 2 runs (90 to 92 atoms): 239 to 332 s each on 16 vCPUs (Intel Xeon).", "optB88-vdW single point on a slab in our DFT code, with a search for lower electronic states, 2 runs (90 to 92 atoms): 46 to 47 s each on 16 vCPUs (AMD EPYC).", "RPBE single point on a slab in our DFT code, with a search for lower electronic states, 2 runs (90 to 92 atoms): 59 to 82 s each on 16 vCPUs (Intel Xeon).", "searches for saddles and their ends with a learned potential, and not DFT (92 atoms): 22 s on one shared H100.", "rev-vdW-DF2 force constants of an adsorbate by finite differences in our DFT code (92 atoms): 170 s on 16 vCPUs (AMD EPYC)."]}